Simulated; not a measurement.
{"series": "Capture at the levels of Li_In in zinc-blende InP", "what_changes": "the charge", "about": "These values are gathered from the members' own records, and the series may have further members that aren't given here. A pair of members is compared in the methods that have both. The methods disagree on it if two put it in opposite orders, each by more than any stated margin, and it's otherwise too close to tell if one is within that margin. Signs are counted likewise. A percentage is null where the mean size is within the margin. Agreement between methods doesn't show that they're right.", "quantities": [{"quantity": "the level above the valence band, in eV"}, {"quantity": "the mean of the two charges' relaxation energies, in eV", "methods_and_checks": ["DFT, in supercells of 120 to 224 sites, with the screened hybrid HSE06, r²SCAN with 1/ε∞ of exact exchange (DD-r²SCAN), the middle-range hybrid HISS and plain r²SCAN. Each has its own band edges and its own curves, along the line between the two charges' minima. A small v is a vacancy. These missed their lab check: 20 in HSE06, mostly in GaN, were too large by 0.17 eV on average (53% of their mean), as an offset and not a factor, though changes within a host were good to 28%."], "members": [{"member": "(0/-1)", "note": "Its own record has further notes. HSE06's and DD-r²SCAN's rest on an extended curve. In HSE06 and DD-r²SCAN the relaxation energy of Li_In(-1) is from a calculated point that the curves leave out, where the carrier has partly spread. In HISS the relaxation energy of Li_In(0) is from a calculated point that the curves leave out, where the carrier has partly spread.", "HISS": 1.22}, {"member": "(-1/-2)", "note": "HSE06's, DD-r²SCAN's and HISS's rest on an extended curve."}]}, {"quantity": "the classical barrier to capturing an electron, in eV, where the level is in the gap and the curves give one under 2.5", "methods_and_checks": ["DFT, in supercells of 120 to 224 sites, with the screened hybrid HSE06, r²SCAN with 1/ε∞ of exact exchange (DD-r²SCAN), the middle-range hybrid HISS and plain r²SCAN. Each has its own band edges and its own curves, along the line between the two charges' minima. A small v is a vacancy. These missed their lab check: half of 16 in HSE06 were 0.12 to 2.3 eV where the measured activation energy is under 0.09, so a high one doesn't show that the real capture is slow."], "members": [{"member": "(0/-1)", "note": "Its own record has further notes."}, {"member": "(-1/-2)"}]}, {"quantity": "the classical barrier to capturing a hole, in eV, where the level is in the gap and the curves give one under 2.5"}]}